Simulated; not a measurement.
{"formula": "Hf2Ni3Sn2", "space_group": "R3m", "property": "band gap", "method": {"name": "HSE06, without phonons or spin–orbit coupling", "program": "dft", "known_error": "In our tests HSE06 closed several narrow gaps, of up to 0.3 eV, and an optical one of 0.75 eV. A zero can also be false where the real crystal has a lower symmetry."}, "structure": {"cell": {"a": 4.349, "c": 21.405}, "sites": [["Hf", "3a", 0, 0, 0], ["Hf", "3a", 0, 0, 0.4946], ["Ni", "3a", 0, 0, 0.1217], ["Ni", "3a", 0, 0, 0.6227], ["Ni", "3a", 0, 0, 0.8763], ["Sn", "3a", 0, 0, 0.2491], ["Sn", "3a", 0, 0, 0.7461]], "relaxed_in": "r²SCAN", "starting_structure": "a guess, made by putting other elements into a known structure and scaling its cell"}, "values": {"band_gap_eV": 0.0, "band_gap_with_spin_orbit_eV": null}, "ground_state": {"method": "r²SCAN", "program": "dft", "energy_above_hull_meV_per_atom": 83, "band_gap_eV": 0.0, "band_gap_with_spin_orbit_eV": 0.0, "magnetic_order": "none"}, "notes_on_the_results": {"notes": ["HSE06 with spin–orbit coupling wasn't run, since so plain a metal would have no gap with it either."]}, "run_times": {"this_property": ["HSE06 single point with band energies (7 atoms, 108 k-points, bands at 6 k-points): 49 s on 16 vCPUs (AMD EPYC)."]}}